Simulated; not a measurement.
{"formula": "Na2LiGaI4", "space_group": "P2/m", "property": "band gap", "method": {"name": "HSE06, without phonons or spin–orbit coupling, but for the values that name the coupling", "program": "dft", "known_error": "In our tests on 31 oxides and halides of Zn, Cd, Ga, In, Ge, Sn or Sb, HSE06's gap was nearly always narrower than the measured one, by 0.55 eV on average."}, "notes": ["HSE06's band edges were sought on its k-mesh, at points where the ground state's bands lie at or near their edges, and where its own levels pointed to a narrower gap. So a place that symmetry doesn't fix is usually taken from those bands, and is only rough.", "The change that spin–orbit coupling makes to the gap is from HSE06 made self-consistent with it.", "Coordinates of k are in the reciprocal axes of the conventional cell."], "values": {"band_gap_eV": 3.48, "gap_type": "indirect", "valence_top_at": "near k = (0, 0.14, 0.5)", "conduction_bottom_at": "zone-boundary point k = (0.5, 0, 0)", "least_direct_gap_eV": 3.56, "least_direct_gap_at": "zone-boundary point k = (0, 0, 0.5)", "band_gap_with_spin_orbit_eV": 3.43, "least_direct_gap_with_spin_orbit_eV": 3.48}, "structure": {"cell": {"a": 7.754, "b": 4.479, "c": 7.825, "beta": 109.31}, "sites": [["Na", "1a", 0, 0, 0], ["Na", "1f", 0, 0.5, 0.5], ["Li", "1e", 0.5, 0.5, 0], ["Ga", "1g", 0.5, 0, 0.5], ["I", "2m", 0.2582, 0, 0.7639], ["I", "2n", 0.2508, 0.5, 0.2374]], "relaxed_in": "r²SCAN+rVV10", "starting_structure": "a calculated one from the Alexandria database"}, "ground_state": {"method": "r²SCAN+rVV10", "program": "dft", "energy_above_hull_meV_per_atom": 58, "band_gap_eV": 3.11, "band_gap_with_spin_orbit_eV": 3.06, "magnetic_order": "none"}, "run_times": {"this_property": ["HSE06 single point with band energies, 2 runs (8 atoms): 9 s (18 k-points, bands at 3 k-points) and 28 s (30 k-points, bands at 8 k-points) on 16 vCPUs (Intel Xeon).", "HSE06+SOC single point with band energies (8 atoms, 18 k-points, bands at 3 k-points): 63 s on 16 vCPUs (Intel Xeon).", "Together these used 27 vCPU-minutes."]}}